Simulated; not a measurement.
{"formula": "Ba8ZrTi7O24", "space_group": "I4mm", "property": "piezoelectric response", "method": {"name": "r²SCAN, from the Berry phases and stresses of strained cells, the Born charges and the vibrations at Γ, at 0 K", "program": "dft", "known_error": "In our tests of r²SCAN on three crystals like wurtzite, d₃₃ was 2 to 20% from the measured one, and a soft crystal's coefficients, or those whose electrons' and atoms' parts largely cancel, can be much further off."}, "notes": ["But for a few atoms, the crystal's cell is nearly 8 copies of a smaller one. The smaller cell's bands and phonon branches are folded into this one's zone, so a gap may be direct, or a state or mode lie at Γ, only by that folding.", "The remaining notes are on the crystal's structure and ground state.", "The gap in r²SCAN is typically 20 to 30% too narrow, by our tests."], "values": {"largest_longitudinal_e_C_per_m2": null, "largest_longitudinal_d_pC_per_N": null, "largest_shear_d_pC_per_N": null, "size_of_hydrostatic_d_pC_per_N": null, "largest_longitudinal_g_mV_m_per_N": null, "largest_thickness_coupling_k2_percent": null, "largest_shear_thickness_coupling_k2_percent": null, "largest_clamped_film_e31f_C_per_m2": null, "largest_harvesting_figure_GPa": null, "e_C_per_m2": null, "d_pC_per_N": null}, "structure": {"cell": {"a": 8.01, "c": 16.438}, "sites": [["Ba", "8c", 0.2455, 0.2455, 0], ["Ba", "8c", 0.2481, 0.2481, 0.2528], ["Zr", "2a", 0, 0, 0.6266], ["Ti", "2a", 0, 0, 0.1312], ["Ti", "2a", 0, 0, 0.3795], ["Ti", "2a", 0, 0, 0.8773], ["Ti", "4b", 0, 0.5, 0.1321], ["Ti", "4b", 0, 0.5, 0.381], ["O", "2a", 0, 0, 0.2433], ["O", "2a", 0, 0, 0.4918], ["O", "2a", 0, 0, 0.7503], ["O", "2a", 0, 0, 0.9914], ["O", "4b", 0, 0.5, 0.2431], ["O", "4b", 0, 0.5, 0.4911], ["O", "8d", 0.2487, 0, 0.1222], ["O", "8d", 0.2489, 0, 0.3712], ["O", "8d", 0.2512, 0, 0.8719], ["O", "8d", 0.2592, 0, 0.6199]], "relaxed_in": "r²SCAN", "starting_structure": "an ordered model of a disordered alloy, made by putting other elements into a structure from the Materials Project or the Crystallography Open Database and relaxing it with the learned potential PET-OMat"}, "ground_state": {"method": "r²SCAN", "program": "dft", "energy_above_hull_meV_per_atom": 5, "magnetic_order": "none"}, "notes_on_the_results": {"notes": ["No reliable coefficients were found. A vibration at Γ is imaginary, at 181i cm⁻¹, so in r²SCAN the crystal would distort, unless zero-point motion or heat holds it. The response to a strain is given only at a minimum. That vibration's kinetic energy is 52% Ti and 48% O. Moving the atoms along the vibration at 181i cm⁻¹ would lower the space group to Cm, or further, depending on how its components are combined."]}, "run_times": {"this_property": ["r²SCAN DFPT Γ-point phonons, permittivity and Born charges with their ground state (40 atoms, 32 k-points, 32-point k-mesh for the density and further k-points of its own for the field's response): 3.7 min on 16 vCPUs (AMD EPYC)."]}}